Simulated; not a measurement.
{"formula": "ScPd2Zn", "space_group": "Fm-3m", "property": "optical response and colour of a metal", "method": {"name": "r²SCAN", "program": "dft", "known_error": "In our tests on 21 metals, its reflectance near 633 nm missed the measured one by 4 percentage points in the median, but by 19 to 28 in copper, TiN and AuAl₂, and in an earlier test by 38 in VN."}, "notes": ["The spectrum is that of independent particles, without local fields or spin–orbit coupling. The free electrons' damping isn't calculated, but taken as 0.1 eV. The transitions between bands are smeared by 0.1 eV, and their lifetimes, which would smooth peaks and dips, are left out.", "A reflectance is a flat surface's at normal incidence, and the colour is that of its mirror reflection in daylight. They and ε are means over polarisations. The film is free-standing and has that mean ε, and the sunlight is AM1.5G. The sphere is far smaller than the wavelength, and a value for a range is a mean over photon energy. The dip is the lowest clear local minimum from 390 to 750 nm, and its place is only rough.", "The lowest plasmon is taken as the first energy at which ε₁ rises through zero with an ε₂ under 2, or under 5 if that zero is sharp. The strongest peak of energy loss can lie far higher. Over 8 eV ε₁ often grazes zero, so the plasmon can be many eV wide, and another zero could have counted. Its energy hasn't been tested against measurement."], "caution": "The crystal's structure or ground state is in some doubt; see the notes after the results.", "values": {"unscreened_plasma_energy_of_free_electrons_eV": 6.67, "lowest_plasmon_eV": 11.95, "interband_onset_eV": null, "reflectance_percent": {"450 nm": 34, "550 nm": 40, "633 nm": 44, "650 nm": 46}, "permittivity_at_633_nm": {"ε1": -1.9, "ε2": 7.3}, "dip_in_reflectance": {"wavelength_nm": 460, "reflectance_percent": 34}, "interband_ε2": {"0.5 eV": 30, "0.75 eV": 16, "1 eV": 13, "1.25 eV": 6.3, "1.5 eV": 4.2, "2 eV": 7.0, "3 eV": 9.8, "5 eV": 10}, "plasmonic_quality_−ε1/ε2_at_633_nm": 0.26, "colour_CIELAB": {"L*": 69, "a*": 1, "b*": 6, "C*": 6}, "sunlight_absorbed_by_an_opaque_piece_percent": 36, "daylight_through_a_10_nm_film_percent": 46, "absorption_of_a_small_sphere_in_water_um2_per_um3": {"400 to 700 nm": 25, "700 to 1350 nm": 6.9}, "mean_interband_ε2_from_800_to_2500_nm": 12}, "structure": {"cell": {"a": 6.317}, "sites": [["Sc", "4a", 0, 0, 0], ["Pd", "8c", 0.25, 0.25, 0.25], ["Zn", "4b", 0.5, 0.5, 0.5]], "relaxed_in": "r²SCAN", "starting_structure": "a calculated one from the Open Quantum Materials Database"}, "ground_state": {"method": "r²SCAN", "program": "dft", "energy_above_hull_meV_per_atom": 14, "magnetic_order": "none"}, "notes_on_the_results": {"notes": ["The mean ε₁ first rises through zero at 2.26 eV, but with an ε₂ of 8.5 that is too damped to count as a plasmon. The lowest zero that is sharp, or has little loss, is the plasmon at 11.95 eV.", "Up to 8 eV, the mean ε₂ of the transitions between bands has local peaks of 12 at 4.0 eV and 6.2 at 6.5 eV. It is already over 1 at 0.3 eV, the lowest energy that is looked at, so no onset is given. A clear window, in which it stays under 1 just above the plasmon, is looked for only where the plasmon lies under 5 eV.", "Between 0.5 and 5 eV, a small sphere of it in water absorbs with its most prominent peak at 1.80 eV, where its cross-section for each volume is 31 μm² per μm³ and ε is −4.4 + 6.0i. By 5 eV that cross-section has risen further, to 48. The sphere's plasmon needs ε₁ near −3.5 and a small ε₂.", "The remaining notes are on the crystal's structure and ground state.", "The crystal lies 14 meV per atom above another structure of this formula, one from OQMD in space group I4/mmm."]}, "run_times": {"this_property": ["r²SCAN single point with independent-particle optics (4 atoms, 1,024 k-points, 66 bands, k·p interpolation between the k-points): 18 s on 4 vCPUs (AMD EPYC)."]}}